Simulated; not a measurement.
{"step": "Al(Me-amd)* → Al* + Me-amd*", "abbreviations": {"Me-amd": "N,N'-dimethylacetamidinate, C4H9N2"}, "face": "θ-CuAl₂(101)", "about": "Part of a network of reactions for the thermal atomic layer deposition of CuAl2 on itself. The slab was cut from the crystal at rev-vdW-DF2's lattice (a = 6.044, c = 4.870 Å), and is 6.3 Å thick, with its lowest 42% of atoms held and Al and Cu outermost. In rev-vdW-DF2 its surface energy is 20% above that of the lowest face that was tried, (001), at chemical potentials midway between those of the film's equilibria with its two neighbouring solids. In rev-vdW-DF2's tests of this slab with Cl, CO and an adatom, a finer k-mesh than the energies' moved an energy of adsorption by up to 0.03 eV (2.5%), a wider cell (where the site was the same) by 0.01 eV (1.1%), and more held layers by 0.11 eV (10.4%), where the percentages are of those energies' mean size. By rev-vdW-DF2's static energies this ending would take up more Al even at the film's Al-poor limit, so a lone fragment here binds to a face that would probably be partly covered. The film is taken to be this form of the crystal, though it may grow in another, or be amorphous.", "method": "Plane-wave PAW DFT in our DFT code. rev-vdW-DF2 made the structures and vibrations, from starts that learned potentials proposed, and r²SCAN+rVV10, optB88-vdW and RPBE are single points on those structures. optB88-vdW is close kin to rev-vdW-DF2, so their agreement shows little, and RPBE has no dispersion, so it binds large fragments too weakly. A star marks what is adsorbed. Each fragment is alone in its cell on a clean face, where a film that grows is crowded and rough. Energies are electronic, with no zero-point energy unless they say so. The slab is Al48Cu24, with its lowest 30 atoms held, in a cell of 1.41 nm² by 25 Å, with a dipole correction. Its k-mesh is 2×2 shifted for structures and 3×3 shifted for energies, which are extrapolated from a Gaussian smearing of 0.2 eV. Each energy had a search for lower electronic states. rev-vdW-DF2's also tested for a magnet, and the other methods have spin only where it found one. Wavenumbers are with the slab held still, so by the reduced mass the stretch of a bond to one of its atoms is too low, by up to about half where that atom is much the lighter. Reactants and products are each at their lowest found, and apart, from runs that aren't among those timed here. Atoms count as bonded within 1.22 times the sum of their covalent radii plus 0.1 Å, and hollows of different stacking aren't told apart.", "search": "The learned potential PET-MAD began 32 scans, and refined the lowest, which it also tried at 24 other places. Another learned potential climbed from 32 copies of the lowest tops. DFT tried 2 of the lowest paths, and a lower one may exist. Moves between sites and conformers are taken to be faster than the step. One calculator jumped between all these structures, which is the likely cause of any warning on its trajectory's energy.", "known_errors": ["Against 15 barriers of small molecules on Ru, Rh, Ir and NiAl, derived from measurements (three are those of functionals that match molecular beams, one of them RPBE), the mean absolute error was 0.41 eV (46% of the mean size) in rev-vdW-DF2, 0.50 (55%) in r²SCAN+rVV10, 0.35 (39%) in optB88-vdW and 0.16 (18%) in RPBE. On average rev-vdW-DF2 put the 7 from the gas 0.56 eV (77%) too low, the 5 splittings on the surface 0.29 eV (31%) too low and the 3 recombinations 0.28 eV (22%) too high. In rev-vdW-DF2, 29 differences between them of over 0.2 eV (0.87 on average) were 58% off, and 86% had the right sign. So rev-vdW-DF2 missed our pass mark (0.2 eV and 25%, with differences under 50% off and 85% right in sign). RPBE met it. Trends between faces are barely tested. No measured case had a halogen, a precursor or a large ligand, or was on Mo or a silicide.", "In all 26 whole reactions that were checked against tabulated enthalpies (of metal halides, carbonyls and RuO₄), all four methods put the way from the gaseous precursor to the film too far uphill, by a mean 1.6 to 1.9 eV a molecule (47% to 57% of the mean size). Their spread doesn't show this error, and how it's shared among the steps is unknown.", "A random 162 steps were searched again on PET-MAD alone, about three times as hard and from another seed. In rev-vdW-DF2 its top was over 0.1 eV lower (about 14% of a typical barrier) in 24, and that much higher in 11. Only 10 of the lower ones were converged saddles that lead to the products, and those were at most 0.5 eV lower.", "As a test of the program alone, VASP made r²SCAN+rVV10 single points on the same structures for 1099 steps of smaller fragments without spin. Its barriers differed from our DFT code's by a mean 0.004 eV (0.6% of their mean size), and by at most 0.03."], "outcome": "The top is a saddle that was converged on DFT's forces, with a negative curvature along its mode. DFT relaxations from its two sides gave the structures before and after it. Those could stop at 0.05 eV/Å, so either may be a shelf and no true minimum.", "top_above_the_reactants_eV": {"rev-vdW-DF2": 0.53, "r²SCAN+rVV10": 0.69, "optB88-vdW": 0.55, "RPBE": 0.83, "range": "0.30 eV, 46% of their mean size (0.16 eV without RPBE)"}, "reaction_energy_eV": {"rev-vdW-DF2": 0.17, "r²SCAN+rVV10": 0.32, "optB88-vdW": 0.16, "RPBE": 0.23, "range": "0.16 eV, 73% of their mean size (0.16 eV without RPBE)", "signs": "agree"}, "rates": {"about": "By transition-state theory, at kT/h over the highest in free energy of the top and the two sides, with no tunnelling, diffusion or count of equivalent paths. Where two fragments meet, a constant is per site, and is to be multiplied by both coverages. The adsorbate's atoms vibrate harmonically on a rigid slab, with imaginary modes and those under 50 cm⁻¹ raised to that, which understates the entropy of what is loosely bound.", "°C": [200, 300, 400], "forward": {"rev-vdW-DF2_zero_point_change_to_the_top_eV": -0.02, "rev-vdW-DF2_prefactor_over_the_top_at_300_°C_per_s": "9.1e+11", "log10_rate_constant_per_s": {"rev-vdW-DF2": [6.6, 7.5, 8.2], "r²SCAN+rVV10": [4.9, 6.1, 7.0], "optB88-vdW": [6.3, 7.3, 8.0], "RPBE": [3.4, 4.9, 6.0], "range": [3.2, 2.6, 2.2], "range_without_RPBE": [1.7, 1.4, 1.2]}}, "backward": {"rev-vdW-DF2_zero_point_change_to_the_top_eV": -0.02, "rev-vdW-DF2_prefactor_over_the_top_at_300_°C_per_s": "1.5e+12", "log10_rate_constant_per_s": {"rev-vdW-DF2": [8.6, 9.2, 9.7], "r²SCAN+rVV10": [8.5, 9.1, 9.6], "optB88-vdW": [8.2, 8.9, 9.4], "RPBE": [6.0, 7.1, 7.8], "range": [2.6, 2.1, 1.9], "range_without_RPBE": [0.4, 0.3, 0.3]}}}, "in_rev-vdW-DF2": {"apart": {"Al(Me-amd)*": "Al to 5 Al and 1 Cu; N to 1 Al", "Al*": "Al to 5 Al and 1 Cu", "Me-amd*": "N to 1 Al (×2)"}, "along_the_path": {"before": {"eV_against_the_top_on_the_structures_mesh": -0.53, "parting_Al1–N6_Å": 1.92, "bonded": "Al to 5 Al and 1 Cu; N to 1 Al"}, "top": {"eV_against_the_top_on_the_structures_mesh": 0.0, "parting_Al1–N6_Å": 2.39, "bonded": "Al to 5 Al and 1 Cu; N to 1 Al; N to 1 Al and 1 Cu"}, "after": {"eV_against_the_top_on_the_structures_mesh": -0.08, "parting_Al1–N6_Å": 3.03, "bonded": "Al to 5 Al and 1 Cu; N to 1 Al; N to 1 Al and 1 Cu"}}, "at_the_top": {"bonds_to_the_slab_Å": {"Al1–Cu(s)": [2.53], "Al1–Al(s)": [2.68, 2.7, 2.76, 2.79, 2.84], "N6–Al(s)": [2.16], "N12–Al(s)": [2.01], "N12–Cu(s)": [2.33]}, "own_bonds_Å": {"Al1–N6": 2.39, "C2–N6": 1.48, "N6–C7": 1.35, "C7–C8": 1.5, "C7–N12": 1.35, "N12–C13": 1.47}, "bader_charge_e": -0.61, "bader_charges_e": {"Al1": 0.38, "C2": 0.29, "N6": -1.38, "C7": 0.95, "C8": 0.01, "N12": -1.34, "C13": 0.3}, "work_function_eV": {"clean": 4.6, "with_it": 3.55}, "d_band_centre_of_the_bonded_atoms_when_clean_eV": -3.3, "largest_move_of_a_slab_atom_Å": 0.39, "wavenumbers_cm-1": "75i 70 88 99 115 144 191 195 212 227 238 260 270 310 358 444 512 533 585 792 933 992 1016 1079 1089 1100 1115 1132 1337 1345 1358 1402 1406 1427 1434 1439 1445 1460 1462 2912 2916 2934 2983 2983 2993 3002 3024 3072", "structure_Å": "Al1 0.00 0.00 0.79; C2 1.77 -1.89 2.68; H3 2.39 -1.08 2.28; H4 1.44 -1.61 3.69; H5 2.41 -2.79 2.75; N6 0.64 -2.09 1.76; C7 -0.41 -2.81 2.23; C8 -0.32 -3.52 3.55; H9 -0.76 -2.91 4.36; H10 -0.87 -4.47 3.52; H11 0.72 -3.74 3.83; N12 -1.56 -2.87 1.53; C13 -2.69 -3.60 2.13; H14 -2.48 -4.68 2.22; H15 -3.56 -3.49 1.48; H16 -2.95 -3.19 3.12; Al(s) 0.28 0.20 -1.95; Al(s) -1.71 1.71 -0.70; Al(s) 1.23 -2.25 -0.32; Cu(s) 2.28 0.14 -0.30; Al(s) 1.02 2.35 -0.07; Al(s) -2.04 -1.59 0.06; Cu(s) -0.79 -3.95 -0.39"}}, "run_times": ["a search for a fragment's poses with the learned potential PET-MAD (88 atoms): 808 s on 16 vCPUs (Intel Xeon).", "a search for a step's saddles with the learned potential PET-MAD (88 atoms): 777 s on 16 vCPUs (Intel Xeon).", "rev-vdW-DF2 search for a saddle and its ends in our DFT code, with the learned potential PET-MAD choosing the steps (88 atoms): 640 s on 16 vCPUs (Intel Xeon).", "rev-vdW-DF2 relaxation of a slab in our DFT code (72 atoms): 53 s on 16 vCPUs (Intel Xeon).", "rev-vdW-DF2 single point on a slab in our DFT code, with a search for lower electronic states, 3 runs (72 to 88 atoms): 18 to 343 s each on 16 vCPUs (AMD EPYC, Intel Xeon).", "r²SCAN+rVV10 single point on a slab in our DFT code, with a search for lower electronic states, 2 runs (72 to 88 atoms): 322 to 448 s each on 16 vCPUs (Intel Xeon).", "optB88-vdW single point on a slab in our DFT code, with a search for lower electronic states, 2 runs (72 to 88 atoms): 32 to 52 s each on 16 vCPUs (AMD EPYC, Intel Xeon).", "RPBE single point on a slab in our DFT code, with a search for lower electronic states, 2 runs (72 to 88 atoms): 27 to 30 s each on 16 vCPUs (AMD EPYC).", "searches for saddles and their ends with a learned potential, and not DFT (88 atoms): 21 s on one shared H100.", "rev-vdW-DF2 force constants of an adsorbate by finite differences in our DFT code, 3 runs (88 atoms): 562 to 820 s each on 16 vCPUs (AMD EPYC, Intel Xeon)."]}